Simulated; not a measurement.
{"formula": "Pb3(XeF2)11(PF6)6", "space_group": "C2/m", "property": "refractive index and optical absorption", "method": {"name": "r²SCAN+rVV10 by independent particles, moved to HSE06's gap, without excitons, local fields, phonons or spin–orbit coupling", "program": "dft", "known_error": "In our tests on 54 crystals with direct gaps over 1.2 eV, it missed the refractive index measured below the gap by 3% on average, while Abbe numbers were about a quarter too high, and absorption near the edge was often only half the measured."}, "notes": ["Local fields would lower the index and the absorption most for light polarised perpendicular to its layers. In our tests on four layered semiconductors, that index less the one within the layers was 0.2 to 0.6 too high, so a large birefringence may be half the real one, and a small one many times too small or of the wrong sign. If p, d or f levels of Pb and Xe form a band edge, spin–orbit coupling mixes them, which can brighten a weak or forbidden transition, though not one that parity forbids, and can shrink the spread between polarisations.", "The onsets share the error of HSE06's gap. In our tests on ten halides of Tl or Pb, HSE06 without spin–orbit coupling missed the measured gap by 0.3 eV on average, either way.", "In our tests on five halides of Tl or Pb, HSE06's gap with the coupling was 0.4 to 1.0 eV narrower than the measured one.", "The remaining notes are on the crystal's structure and ground state.", "Without spin–orbit coupling, the gap in r²SCAN+rVV10 of a halide of Tl or Pb is typically about 10% too narrow.", "With spin–orbit coupling a gap in r²SCAN+rVV10 is usually too narrow, so it needn't be nearer the real one than the gap without."], "caution": "Some of these results are doubtful; see the notes after them.", "values": {"refractive_index_at_long_wavelengths": 1.63, "electronic_permittivity": 2.66, "refractive_index_at_589_nm": 1.66, "refractive_index_at_589_nm_by_polarisation": {"nearly perpendicular to the ab plane": 1.62, "at 3° from a": 1.67, "along b": 1.69}, "birefringence_at_long_wavelengths": 0.067, "birefringence_at_589_nm": 0.078, "abbe_number": 28, "onset_of_direct_absorption_at_1_per_μm_eV": 4.48, "onset_above_band_gap_eV": 0.06, "onset_of_direct_absorption_at_10_per_μm_eV": 4.61, "direct_absorption_at_589_nm_per_μm": 0, "efficiency_of_an_ideal_solar_cell_0.5_μm_thick_by_direct_absorption_percent": 0.0}, "structure": {"cell": {"a": 12.777, "b": 11.414, "c": 18.087, "beta": 106.41}, "sites": [["Pb", "2a", 0, 0, 0], ["Pb", "4i", 0.381, 0, 0.6404], ["P", "4i", 0.1577, 0, 0.4419], ["P", "4i", 0.2053, 0, 0.8005], ["P", "4i", 0.3388, 0, 0.1937], ["Xe", "2b", 0, 0.5, 0], ["Xe", "4e", 0.25, 0.25, 0], ["Xe", "8j", 0.0681, 0.2216, 0.1993], ["Xe", "8j", 0.1147, 0.2669, 0.6], ["F", "4g", 0, 0.3239, 0], ["F", "4i", 0.0344, 0, 0.3898], ["F", "4i", 0.1025, 0, 0.8351], ["F", "4i", 0.1214, 0, 0.5203], ["F", "4i", 0.2025, 0, 0.3673], ["F", "4i", 0.2257, 0, 0.2154], ["F", "4i", 0.2888, 0, 0.4967], ["F", "4i", 0.2775, 0, 0.1021], ["F", "4i", 0.3119, 0, 0.765], ["F", "4i", 0.4043, 0, 0.2869], ["F", "4i", 0.4565, 0, 0.176], ["F", "8j", 0.0194, 0.3722, 0.4281], ["F", "8j", 0.0435, 0.3048, 0.2907], ["F", "8j", 0.0932, 0.1393, 0.1064], ["F", "8j", 0.1306, 0.1314, 0.9612], ["F", "8j", 0.161, 0.359, 0.8061], ["F", "8j", 0.1498, 0.1003, 0.7402], ["F", "8j", 0.1611, 0.1414, 0.4436], ["F", "8j", 0.2486, 0.1659, 0.6261], ["F", "8j", 0.2338, 0.4007, 0.1386]], "relaxed_in": "r²SCAN+rVV10", "starting_structure": "a measured one from the Crystallography Open Database"}, "ground_state": {"method": "r²SCAN+rVV10", "program": "dft", "energy_above_hull_meV_per_atom": 0, "magnetic_order": "none"}, "notes_on_the_results": {"notes": ["Every transition is moved up by 1.06 eV, which makes the least direct gap 4.42 eV, as in HSE06. That is also its band gap, to within 0.02 eV.", "The transition across r²SCAN+rVV10's least direct gap, at Γ, is weak: its Kane energy 2|p|²/m is 0.15 eV, as a mean over polarisations. That is summed over the 2 transitions within about 0.03 eV of the lowest. The first transition at that point whose mean Kane energy is 1 eV or more lies 0.11 eV higher.", "Some polarisation reaches 1 per μm at 4.46 eV, and at 4.61 eV all of them do, a spread of 0.15 eV. The first polarisation lies at 8° from a and the last perpendicular to the ab plane, 83° apart.", "Up to 11 eV, the mean ε₂, smoothed by 0.1 eV, has 6 peaks, of which the lowest in energy and the most prominent are 1.5 at 4.8 eV, 3.9 at 7.2 eV, 0.72 at 9.2 eV and 0.80 at 9.8 eV.", "Spin–orbit coupling, which is left out, narrows the least direct gap by 0.16 eV, and may move the onsets by as much.", "The remaining notes are on the crystal's structure and ground state.", "The crystal's relaxation moved far from the starting structure.", "Its volume ends 5% smaller than in the measured structure from which it began. The calculation leaves out thermal and zero-point expansion.", "The ground state's band edges weren't searched for again with spin–orbit coupling, so its gap with that may be too wide."]}, "run_times": {"this_property": ["HSE06 single point with band energies (78 atoms, 4 k-points, bands at 3 k-points): 2.5 min on 32 vCPUs (Intel Xeon).", "r²SCAN+rVV10 single point with independent-particle optics (78 atoms, 18 k-points, 539 bands, k·p interpolation between the k-points): 4.9 min on 16 vCPUs (Intel Xeon).", "r²SCAN+rVV10 single point with independent-particle optics (78 atoms, 18 k-points, 1 k-point for the optics, 128 empty bands): 3.8 min on 16 vCPUs (Intel Xeon).", "Together these used 3.6 vCPU-hours."]}}